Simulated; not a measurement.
{"formula": "SrCa2Te3", "space_group": "Immm", "property": "effective masses", "method": {"name": "r²SCAN+rVV10 without spin–orbit coupling or phonons, as the bare bands' conductivity masses, averaged over each edge's carriers at 300 K", "program": "The DFT code and BoltzTraP2 26.3.1", "known_error": "In our tests against HSE06 with spin–orbit coupling, r²SCAN's mean masses were 8% off for the electrons of 12 semiconductors and 13% off for the holes of nine, which were mostly too light."}, "notes": ["A carrier's mass is the harmonic mean over directions.", "The distance to the next band is the least at one k-point, among the states within 0.1 eV of the edge.", "Spin–orbit coupling on its heavy atoms can change the masses markedly.", "Coordinates of k are in the reciprocal axes of the conventional cell.", "The remaining notes are on the crystal's structure and ground state.", "The gap in r²SCAN+rVV10 is typically 20 to 30% too narrow, by our tests.", "With spin–orbit coupling a gap in r²SCAN+rVV10 is usually too narrow, so it needn't be nearer the real one than the gap without."], "structure": {"cell": {"a": 4.561, "b": 6.472, "c": 13.688}, "sites": [["Sr", "2a", 0, 0, 0], ["Ca", "4i", 0, 0, 0.3345], ["Te", "2d", 0.5, 0, 0.5], ["Te", "4j", 0.5, 0, 0.1738]], "relaxed_in": "r²SCAN+rVV10", "starting_structure": "a calculated one from the Alexandria database"}, "values": {"electron_mass_mₑ": 0.37, "electron_masses_by_direction_mₑ": {"along a": 0.36, "along c": 0.37, "along b": 0.37}, "electron_density_of_states_mass_mₑ": 0.93, "effective_density_of_conduction_states_at_300_K_per_cm3": 2.3e+19, "conduction_bottom_at": "zone-boundary point k = (0, 0, 1)", "distance_to_the_next_conduction_band_eV": 0.47, "hole_mass_mₑ": 0.61, "hole_masses_by_direction_mₑ": {"along b": 0.57, "along a": 0.64, "along c": 0.64}, "hole_density_of_states_mass_mₑ": 0.98, "effective_density_of_valence_states_at_300_K_per_cm3": 2.4e+19, "valence_top_at": "Γ", "distance_to_the_next_valence_band_eV": 0.0}, "ground_state": {"method": "r²SCAN+rVV10", "program": "dft", "energy_above_hull_meV_per_atom": 11, "magnetic_order": "none"}, "run_times": {"this_property": ["r²SCAN+rVV10 single point with band energies (6 atoms, 48 k-points, bands at 50 k-points): 18 s on 4 vCPUs (AMD EPYC).", "r²SCAN+rVV10 single point with band energies, 5 runs (6 atoms, 48 k-points): from 9 s to 18 s (both of those: bands at 256 k-points) on 16 vCPUs (AMD EPYC), summing to 65 s.", "BoltzTraP2, band interpolation and Boltzmann transport (6 atoms, 5 bands, 724 irreducible k-points): 23 s on 4 vCPUs (Intel Xeon).", "Together these used 20 vCPU-minutes."]}}